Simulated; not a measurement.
{"formula": "KPH2S4", "space_group": "I222", "property": "band gap", "method": {"name": "HSE06, without phonons or spin–orbit coupling, but for the values that name the coupling", "program": "dft", "known_error": "In our tests on 150 semiconductors to which it gave 1 to 4 eV, HSE06 missed the measured gap by 0.3 eV on average, and was up to about 1 eV too narrow in ionic ones."}, "notes": ["HSE06's band edges were sought on its k-mesh, at points where the ground state's bands lie at or near their edges, and where its own levels pointed to a narrower gap. So a place that symmetry doesn't fix is usually taken from those bands, and is only rough.", "Coordinates of k are in the reciprocal axes of the conventional cell."], "structure": {"cell": {"a": 4.975, "b": 7.827, "c": 8.279}, "sites": [["K", "2a", 0, 0, 0], ["P", "2c", 0, 0, 0.5], ["H", "4j", 0, 0.5, 0.1445], ["S", "8k", 0.2485, 0.1421, 0.354]], "relaxed_in": "r²SCAN", "starting_structure": "a calculated one from the Alexandria database"}, "values": {"band_gap_eV": 3.52, "gap_type": "indirect", "valence_top_at": "Γ", "conduction_bottom_at": "near k = (0.13, 0, 1)", "least_direct_gap_eV": 3.86, "least_direct_gap_at": "zone-boundary point k = (0, 0, 1)", "band_gap_with_spin_orbit_eV": 3.51}, "ground_state": {"method": "r²SCAN", "program": "dft", "energy_above_hull_meV_per_atom": 57, "band_gap_eV": 2.79, "magnetic_order": "none"}, "notes_on_the_results": {"notes": ["The gap with spin–orbit coupling is HSE06's, less the 0.01 eV that the coupling takes from the gap in r²SCAN on this structure."]}, "run_times": {"this_property": ["HSE06 single point with band energies (8 atoms, 75 k-points, bands at 7 k-points): 13 s on 16 vCPUs (Intel Xeon).", "r²SCAN+SOC single point with band energies (8 atoms, 72 k-points, with a search for the band edges over many further k-points): 14 s on 16 vCPUs (Intel Xeon).", "Together these used 7.2 vCPU-minutes.", "Of these, the runs added for a study of the band edges with spin–orbit coupling (methods run: r²SCAN+SOC) used 3.7 vCPU-minutes.", "A calculation may also rest on runs that weren't added for it."]}}